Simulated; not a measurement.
{"formula": "Tl2CeI4Br2", "space_group": "C2/m", "property": "electric field gradients and quadrupole couplings", "method": {"name": "r²SCAN+rVV10", "program": "dft", "known_error": "In our tests on 74 crystals, 83 quadrupole couplings of various elements lay typically 10% from the measured ones, and within 25% four times in five, though small ones can be far off."}, "notes": ["The gradients are for atoms at rest. Vzz is the tensor's principal value of largest size. A coupling is the size of eQVzz/h, for the isotope's tabulated quadrupole moment Q (Stone, IAEA, INDC(NDS)-0833, 2021).", "Spin–orbit coupling is left out, which can move the gradients at and beside Tl, Ce and I. In our tests it moved some heavy elements' by next to nothing, and Bi's in Bi₂Se₃ by over half.", "We haven't compared a gradient at Tl with measurement, so the known error doesn't cover it.", "The remaining notes are on the crystal's structure and ground state.", "r²SCAN leaves the 4f electron of trivalent Ce at the Fermi level, which can make an insulator a metal. A partly filled 4f shell has several states in r²SCAN, and a calculation can end in one that is up to 0.1 eV per atom above the lowest.", "Without spin–orbit coupling, the gap in r²SCAN+rVV10 of a halide of Tl or Pb is typically about 10% too narrow."], "caution": "The crystal's structure or ground state is in some doubt; see the notes after the results.", "values": {"sites": {"Tl": {"Vzz_1e21_V_per_m2": -4.76, "asymmetry": 0.1}, "Ce": {"Vzz_1e21_V_per_m2": -7.16, "asymmetry": 0.51}, "I": {"Vzz_1e21_V_per_m2": -7.7, "asymmetry": 0.23, "isotope": "127I", "quadrupole_coupling_size_MHz": 128, "highest_NQR_line_MHz": 38.0}, "Br": {"Vzz_1e21_V_per_m2": 3.93, "asymmetry": 0.37, "Vzz_axis": "at 14° to its shortest bond (to Ce)", "isotope": "79Br", "quadrupole_coupling_size_MHz": 29.3, "highest_NQR_line_MHz": 15.0}}}, "structure": {"cell": {"a": 13.557, "b": 8.111, "c": 8.154, "beta": 128.05}, "sites": [["Tl", "4i", 0.2401, 0, 0.7432], ["Ce", "2a", 0, 0, 0], ["I", "8j", 0.0504, 0.2577, 0.7936], ["Br", "4i", 0.2497, 0, 0.3414]], "relaxed_in": "r²SCAN+rVV10", "starting_structure": "a calculated one from the Alexandria database"}, "ground_state": {"method": "r²SCAN+rVV10", "program": "dft", "energy_above_hull_meV_per_atom": 68, "magnetic_order": "none"}, "notes_on_the_results": {"notes": ["By Löwdin's projections, Br's p orbital along the axis of Vzz holds 1.71 electrons, and the two across it 1.80 each on average. These counts move charge from anions to cations, so they compare only between sites with like neighbours, and to about 0.03 electron. In our tests an imbalance of under 0.2 electron followed the gradient poorly.", "The remaining notes are on the crystal's structure and ground state.", "The crystal's relaxation moved far from the starting structure.", "Its Ce comes out tetravalent, with no moment, which is doubtful in a compound without N, O, F or Cl: in our tests Ce was trivalent in all 30 such compounds that had a gap and a measured structure, though most of their formulas ask for that. So the real crystal, if it exists, may have moments on Ce, and then a narrower gap or none, whatever the method's usual error."]}, "run_times": {"this_property": ["r²SCAN+rVV10 single point with electric field gradients (9 atoms, 5×5×5 k-mesh): 32 s on 16 vCPUs (Intel Xeon).", "r²SCAN+rVV10 single point (9 atoms, 5×5×5 k-mesh): 16 s on 16 vCPUs (AMD EPYC).", "Together these used 13 vCPU-minutes."]}}